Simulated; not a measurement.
{"formula": "La4Bi2SbP", "space_group": "P2/m", "property": "electric field gradients and quadrupole couplings", "method": {"name": "r²SCAN+rVV10", "program": "dft", "known_error": "In our tests on 74 crystals, 83 quadrupole couplings of various elements lay typically 10% from the measured ones, and within 25% four times in five, though small ones can be far off."}, "notes": ["The gradients are for atoms at rest. Vzz is the tensor's principal value of largest size. A coupling is the size of eQVzz/h, for the isotope's tabulated quadrupole moment Q (Stone, IAEA, INDC(NDS)-0833, 2021, and for Bi arXiv:2503.19488). A site's number counts its element's sites in the structure's order. The gradients are calculated with harder PAW data than usual, which can change the gradients at elements other than Bi by about a tenth.", "Spin–orbit coupling is left out, which can move the gradients at and beside Bi and Sb. In our tests it moved some heavy elements' by next to nothing, and Bi's in Bi₂Se₃ by over half."], "caution": "Some of these results are doubtful; see the notes after them.", "structure": {"cell": {"a": 7.909, "b": 4.552, "c": 7.927, "beta": 109.32}, "sites": [["La", "2m", 0.2561, 0, 0.7385], ["La", "2n", 0.2651, 0.5, 0.2677], ["Bi", "1a", 0, 0, 0], ["Bi", "1e", 0.5, 0.5, 0], ["Sb", "1f", 0, 0.5, 0.5], ["P", "1g", 0.5, 0, 0.5]], "relaxed_in": "r²SCAN+rVV10", "starting_structure": "a calculated one from the Alexandria database"}, "values": {"sites": {"La1": {"Vzz_1e21_V_per_m2": 0.91, "asymmetry": 0.15, "isotope": "139La", "quadrupole_coupling_size_MHz": 4.53, "highest_NQR_line_MHz": 0.969}, "La2": {"Vzz_1e21_V_per_m2": -0.91, "asymmetry": 0.74, "isotope": "139La", "quadrupole_coupling_size_MHz": 4.52, "highest_NQR_line_MHz": 0.911}, "Bi1": {"Vzz_1e21_V_per_m2": -2.17, "asymmetry": 0.77, "Vzz_axis": "at 43° to its shortest bond (to La)", "isotope": "209Bi", "quadrupole_coupling_size_MHz": 22.2, "highest_NQR_line_MHz": 3.51}, "Bi2": {"Vzz_1e21_V_per_m2": 1.57, "asymmetry": 0.94, "Vzz_axis": "at 45° to its shortest bond (to La)", "isotope": "209Bi", "quadrupole_coupling_size_MHz": 16.0, "highest_NQR_line_MHz": 2.47}, "Sb": {"Vzz_1e21_V_per_m2": -0.96, "asymmetry": 0.65, "isotope": "121Sb", "quadrupole_coupling_size_MHz": 12.7, "highest_NQR_line_MHz": 3.55}, "P": {"Vzz_1e21_V_per_m2": -0.35, "asymmetry": 0.77}}}, "ground_state": {"method": "r²SCAN+rVV10", "program": "dft", "energy_above_hull_meV_per_atom": 41, "magnetic_order": "none"}, "notes_on_the_results": {"notes": ["By Löwdin's projections, Bi1's p orbital along the axis of Vzz holds 1.29 electrons, and the two across it 1.28 each on average; Bi2's p orbital along the axis of Vzz holds 1.27 electrons, and the two across it 1.28 each on average. These counts move charge from anions to cations, so they compare only between sites with like neighbours, and to about 0.03 electron. In our tests an imbalance of under 0.2 electron followed the gradient poorly.", "At La1, La2, Sb and P, a coarser mesh of k-points may change the gradient by up to a quarter, or by 0.04 × 10²¹ V/m² where it is small.", "Where the asymmetry is near 1, Vzz's sign and axis say little.", "The remaining notes are on the crystal's structure and ground state.", "Spin–orbit coupling takes the ground state's density of states at the Fermi level from 0.09 to 0.14 per eV per atom."]}, "run_times": {"this_property": ["r²SCAN+rVV10 single point with electric field gradients, 2 runs (8 atoms, 800 eV cutoff): 68 s (686 k-points) and 2.1 min (1,458 k-points) on 16 vCPUs (AMD EPYC).", "r²SCAN+rVV10 single point (8 atoms, 336 k-points): 21 s on 16 vCPUs (AMD EPYC).", "Together these used 58 vCPU-minutes."]}}